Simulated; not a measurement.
{"formula": "Ni3InSnS2", "space_group": "R-3m", "property": "a calculation that gave no result", "of": {"calculation": "the spins' linear response", "settings": {"transition": "Curie", "functional": "r2SCAN"}}, "method": {"name": "the spins' linear response, for the crystal as relaxed in r²SCAN", "program": "dft"}, "caution": "The crystal's structure or ground state is in some doubt; see the notes after the results.", "structure": {"cell": {"a": 5.454, "c": 13.213}, "sites": [["Ni", "9d", 0.5, 0, 0.5], ["In", "3b", 0, 0, 0.5], ["Sn", "3a", 0, 0, 0], ["S", "6c", 0, 0, 0.278]], "relaxed_in": "r²SCAN", "starting_structure": "a calculated one from the Open Quantum Materials Database"}, "ground_state": {"method": "r²SCAN", "program": "dft", "energy_above_hull_meV_per_atom": 26, "magnetic_order": "ferromagnetic", "kind_of_order_is_decided_in_this_method": false}, "notes_on_the_results": {"notes": ["The calculation in r²SCAN gave no ordering temperature. On the response's finer mesh some of its spins lose over half of their moment, which makes it another magnetic state, so there are no values.", "The remaining notes are on the crystal's structure and ground state.", "The crystal lies 26 meV per atom above another structure of this formula, one from OQMD in space group R-3m too but with its atoms arranged differently.", "The magnetic order is undecided, since the lowest states are too close to rank with confidence. DFT often gives a metal weak moments that the real one lacks, so this one's may not be real."]}, "run_times": {"this_calculation": ["r²SCAN single point (7 atoms, 5×5×5 k-mesh, spin-polarised, light settings): 4 s on 4 vCPUs (AMD EPYC).", "r²SCAN single point with exchange couplings (7 atoms, 9×9×9 k-mesh, spin-polarised): 8.5 min on 16 vCPUs (AMD EPYC).", "Together these used 2.3 vCPU-hours."]}}